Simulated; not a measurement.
{"material": "a (001) superlattice of anatase TiO₂ and SiO₂, with 3 and 1 planes of cations in turn, stress-free", "wanted": "its permittivity, soft modes and gap, as a capacitor's dielectric", "series": ["a (001) superlattice of anatase TiO₂ and another oxide, with 3 and 1 planes of cations in turn, stress-free: that oxide changes", "a (001) superlattice of anatase TiO₂ and SiO₂, stress-free: the number of planes of each changes", "a (hkl) superlattice of anatase TiO₂ and SiO₂, with 3 and 1 planes of cations in turn, stress-free: the layers' plane changes"], "method": "Plane-wave PAW DFT in VASP 6.6.1 (a patched build, r10), at 0 K and without spin, in a neutral periodic cell, Ti₆Si₂O₁₆. It has a cutoff of 600 eV, mostly the GW potentials, a correction for Pulay stress, and 8 k-points, moved a quarter of a step off Γ. The learned potential PET-MAD searched for distortions from 34 shaken starts, and PBEsol relaxed its lowest 2 minima and went on from the lowest. Each functional relaxed the atoms and the lattice itself, and went on downhill wherever a vibration at Γ was unstable, alone or with a strain, whose stiffness was taken from the learned potential. So only distortions with this cell's period were tried. Force constants are by central differences: along all 69 directions in PBEsol, and along the soft and polar ones (12 in r²SCAN+rVV10 and 13 in the LDA) in the others, with PBEsol's between the rest. Optical permittivities and Born charges are by perturbation theory, which VASP doesn't have for meta-GGAs. So each permittivity that is labelled r²SCAN+rVV10 has that functional's structure and forces, but PBEsol's optical part and Born charges on that structure. For fields of 1 MV/cm, the atoms are relaxed at fixed strain under the field's forces on their zero-field Born charges, with the symmetry that the field leaves. Gaps are on a finer mesh through Γ. A hybrid's is for the r²SCAN+rVV10 structure, as PBEsol's gap there plus the hybrid's change from it on a coarse mesh. The dielectric-dependent hybrid is PBE0 with its share of exact exchange set to 1 over PBEsol's mean optical permittivity there.", "definitions": "Permittivities are relative and at fixed strain, for one domain with classical ions at 0 K, and have no part from moving walls, hopping defects or carriers. a, b and c are the conventional axes of the ideal anatase structure, as this cell deforms them. Where it shears them, values along a, b and c are along the three perpendicular directions that lie nearest to them. A mean is a third of the trace. A numerical range is for every force constant being 0.1 eV/Å² stiffer or softer, and a permittivity is given as over a value where a direction that carries a dipole is too flat to resolve. The permittivity between two fields is the change in electric displacement over the change in field, each applied to the relaxed cell. An axis's soft mode is the lowest transverse vibration that gives at least a tenth of the ions' permittivity along it, or else the one that gives most. Where several give about a tenth, a slight change in the forces can change which that is. A negative frequency is an imaginary one. A polar distortion is one that allows a polarisation which the ions on their ideal sites wouldn't, and may be only a dopant's off-centring. Shifts are from the nearest ideal sites, less the anions' mean shift. Their polarisation has no part from the electrons, and includes that of the atoms that move around a dopant or vacancy, which isn't ferroelectricity. Space groups hold within 0.012 Å, and coordinations are Hoppe's effective ones. A cell's framework is the bonds of the cations on Ti's sites, up to 1.3 times each one's mean length. The cell counts as its phase while it keeps most of the ideal framework's bonds, gains few others, and keeps roughly its shape, so it may be tilted, distorted, or rebuilt around a dopant.", "known_errors": ["Against measurements, where the first method is judged by marks that were set beforehand. In these checks alone, a cell with any polar distortion counts as having a 1/ε of 0, since none of the measured crystals is ferroelectric.", "1/ε of rutile, anatase, SnO₂ and GeO₂ at room temperature, in r²SCAN+rVV10, PBEsol and the LDA: 7 values are off by a mean 27%, 31% and 21%, or with signs −23%, −31% and −19% (mark 20%). That misses.", "1/ε of rutile, titanates and BaZrO₃ under 50 K, in r²SCAN+rVV10, PBEsol and the LDA: 6 values are off by a mean 32%, 49% and 31%, or with signs −27%, −49% and −2.7% (mark 20%). That misses.", "1/ε between undoped oxides or their axes, in r²SCAN+rVV10, PBEsol and the LDA: 20 changes are off by 23%, 24% and 26% of their mean size (mark 50%); the sign is right in 20, 20 and 20 of 20 (mark 80%). That passes. Scored again afterwards, with each polar cell's own permittivity: 20 changes are off by 24%, 26% and 26% of their mean size; the sign is right in 20, 19 and 20 of 20.", "SrTiO₃'s permittivity between ±1 MV/cm at room temperature, from a fit that is probably extrapolated, and which of two directions in rutile a field lowers more, in r²SCAN+rVV10, PBEsol and the LDA: 1 value is off by 39%, 54% and 17%, or with signs 39%, 54% and 17% (mark 30%); the sign is right in 1, 1 and 1 of 1 (mark 100%). That misses.", "Undoped oxides' soft modes at room temperature, in r²SCAN+rVV10, PBEsol and the LDA: 11 values are off by a mean 17%, 27% and 15%, or with signs −14%, −27% and −9% (mark 15%). That misses.", "Undoped oxides' lattice constants at room temperature, in r²SCAN+rVV10, PBEsol and the LDA: 12 values are off by a mean 0.2%, 0.3% and 1.2%, or with signs −0.2%, −0.3% and −1.2% (mark 0.5%). That passes.", "Undoped oxides' optical permittivity, which for the first method is PBEsol's on its structure, in r²SCAN+rVV10, PBEsol and the LDA: 7 values are off by a mean 15%, 16% and 15%, or with signs 15%, 16% and 15% (mark 10%). That misses.", "Undoped oxides' gaps, mostly optical ones, in HSE06, the dielectric-dependent hybrid, r²SCAN+rVV10, PBEsol and the LDA: 18 values are off by a mean 8%, 6%, 29%, 42% and 40%, or with signs −2.6%, 3.0%, −29%, −42% and −40% (mark 10%); 11 changes are off by 38%, 20%, 38%, 48% and 43% of their mean size (mark 50%); the sign is right in 10, 11, 10, 9 and 10 of 11 (mark 80%). That passes.", "No superlattice has a check against measurements.", "A ferroelectric cell's permittivity is that of one frozen domain. So a dopant or strain that makes it more polar can lower it here, and yet raise it at room temperature, by bringing the Curie point nearer. No such permittivity has a check against measurements.", "A finer k-mesh moved a soft mode's force constant by up to 0.1 eV/Å² in rutile, anatase and SrTiO₃, which is about 3% of a permittivity of 100, and 30% of one of 1,000. Equivalent axes can differ by as much. Four cases were repeated whole on finer meshes, which moved their gaps by under 1%.", "In the first 63 repeats in Quantum ESPRESSO, with other potentials, PBEsol's 1/ε differed by a median 3%. Soft crystals differed more: KTaO₃'s permittivity was about 330 here and 2,500 there, and BaO's 109 and 75.", "The learned potential slightly favours polar forms. Of the first 135 cells that were searched again from another seed, two ended lower, by 1 and 4 meV per formula unit. "], "static_permittivity_normal_to_the_layers": {"r²SCAN+rVV10": 14.5, "PBEsol": 15.1, "LDA": 14.2}, "static_permittivity_along_a_b_c": {"r²SCAN+rVV10": [21.2, 21.2, 14.7], "PBEsol": [22.4, 22.4, 15.2], "LDA": [19.7, 19.7, 14.3]}, "mean_static_permittivity": {"r²SCAN+rVV10": 19.0, "PBEsol": 20.0, "LDA": 17.9}, "principal_static_permittivities": {"r²SCAN+rVV10": [14.0, 19.9, 23.2], "PBEsol": [14.6, 21.0, 24.4], "LDA": [13.6, 18.3, 21.7]}, "optical_permittivity_along_a_b_c": {"PBEsol on the r²SCAN+rVV10 structure": [5.8, 5.8, 5.61], "PBEsol": [5.79, 5.79, 5.61], "LDA": [5.8, 5.8, 5.62]}, "normal to the layers": {"static_permittivity's_numerical_range": {"r²SCAN+rVV10": [14.5, 14.6], "PBEsol": [15.0, 15.1], "LDA": [14.1, 14.2]}, "permittivity_between_fields_of_±1_MV_per_cm": {"r²SCAN+rVV10": 14.5, "PBEsol": 15.0, "LDA": 14.2}, "polarisation_gained_in_each_field_uC_per_cm2": {"r²SCAN+rVV10": [1.2, 1.2], "PBEsol": [1.24, 1.24], "LDA": [1.17, 1.17]}, "energy_stored_in_each_field_J_per_cm3": {"r²SCAN+rVV10": [0.6, 0.6], "PBEsol": [0.61, 0.61], "LDA": [0.58, 0.58]}}, "soft_mode_along_a_b_c_per_cm": {"r²SCAN+rVV10": [381, 381, 437], "PBEsol": [371, 371, 429], "LDA": [468, 468, 451]}, "its_share_of_the_ions'_permittivity": {"r²SCAN+rVV10": [0.13, 0.13, 0.69], "PBEsol": [0.12, 0.12, 0.68], "LDA": [0.18, 0.18, 0.67]}, "the_cell's_lowest_and_highest_optical_vibration_per_cm": {"PBEsol": [96, 842]}, "gap_eV": {"r²SCAN+rVV10": 2.45, "PBEsol": 2.13, "LDA": 2.12, "HSE06": 3.66, "dielectric-dependent hybrid": 3.69}, "dielectric-dependent_hybrid's_share_of_exact_exchange": 0.174, "space_group": {"r²SCAN+rVV10": "C2, with a polar distortion", "PBEsol": "C2, with a polar distortion", "LDA": "C2, with a polar distortion"}, "a_b_c_A": {"r²SCAN+rVV10": [3.612, 3.612, 9.678], "PBEsol": [3.625, 3.625, 9.673], "LDA": [3.581, 3.581, 9.63]}, "angles_deg": {"r²SCAN+rVV10": [93.0, 87.0, 90.3], "PBEsol": [92.7, 87.3, 90.3], "LDA": [93.1, 86.9, 90.4]}, "volume_per_formula_unit_A3": {"r²SCAN+rVV10": 31.48, "PBEsol": 31.7, "LDA": 30.79}, "mean_polar_shift_of_Ti_along_a_b_c_A": {"r²SCAN+rVV10": [0.013, 0.013, 0.0], "PBEsol": [0.011, 0.011, 0.0], "LDA": [0.014, 0.014, 0.0]}, "polarisation_of_the_ions'_shifts_by_formal_charges_uC_per_cm2": {"r²SCAN+rVV10": 2.0, "PBEsol": 1.8, "LDA": 1.9}, "what_explains_them_in_r²SCAN+rVV10": {"by_element": {"Ti": {"mean_bond_A": 1.935, "shortest_bond_A": 1.882, "coordination": 5.8, "largest_shift_A": 0.23, "mean_PBEsol_born_charge_along_a_b_c_e": [5.79, 5.79, 4.77]}, "Si": {"mean_bond_A": 1.787, "shortest_bond_A": 1.724, "coordination": 5.8, "largest_shift_A": 0.09, "mean_PBEsol_born_charge_along_a_b_c_e": [3.92, 3.92, 4.41]}, "O": {"largest_shift_A": 0.47, "mean_PBEsol_born_charge_along_a_b_c_e": [-2.66, -2.66, -2.34]}}, "framework's_bonds": {"ideal": 48, "lost": 0, "new": 0}, "valence_edge": {"over_the_mean_potential_at_the_oxygen_cores_eV": 122.92, "elements'_shares": {"O": 0.9, "Ti": 0.1}}, "conduction_edge": {"over_the_mean_potential_at_the_oxygen_cores_eV": 125.38, "elements'_shares": {"Ti": 0.98}}}, "changes": {"from": "anatase TiO₂, stress-free", "1000 over the mean static permittivity": {"r²SCAN+rVV10": 31.5, "PBEsol": 30.7, "LDA": 33.5, "methods_agree_on_the_sign": "yes"}, "the gap, in eV": {"r²SCAN+rVV10": -0.1, "PBEsol": -0.01, "LDA": 0.01, "HSE06": -0.03, "dielectric-dependent hybrid": 0.19, "methods_agree_on_the_sign": "no"}}, "r²SCAN+rVV10_structure": {"cell_A": [[3.601, 3.601, 0.0], [3.621, -3.621, 0.199], [-0.241, 0.241, -9.672]], "fractional_positions": {"Ti": "0.9830 0.5330 0.4894; 0.4830 0.0330 0.4894; 0.9830 0.9670 0.0106; 0.2965 0.7500 0.7500; 0.7965 0.2500 0.7500; 0.4830 0.4670 0.0106", "Si": "0.2324 0.2500 0.2500; 0.7324 0.7500 0.2500", "O": "0.9824 0.5046 0.2818; 0.0792 0.4680 0.6882; 0.0792 0.0320 0.8118; 0.4824 0.0046 0.2818; 0.2312 0.2240 0.0714; 0.2312 0.2760 0.4286; 0.5792 0.9680 0.6882; 0.9824 0.9954 0.2182; 0.2098 0.8148 0.5494; 0.2098 0.6852 0.9506; 0.5792 0.5320 0.8118; 0.7098 0.3148 0.5494; 0.7312 0.7240 0.0714; 0.7312 0.7760 0.4286; 0.7098 0.1852 0.9506; 0.4824 0.4954 0.2182"}}, "run_times": ["a search with the learned potential PET-MAD (24 atoms): 101 s on 16 vCPUs (AMD EPYC).", "PBEsol relaxation in VASP, 3 runs (24 atoms): 179 to 894 s each on 16 vCPUs (AMD EPYC).", "PBEsol forces on displaced atoms in VASP, 2 runs (24 atoms): 903 to 1,086 s each on 16 vCPUs (AMD EPYC).", "r²SCAN+rVV10 relaxation in VASP (24 atoms): 921 s on 16 vCPUs (AMD EPYC).", "PBEsol permittivity and Born charges by perturbation theory in VASP, 2 runs (24 atoms): 414 to 567 s each on 16 vCPUs (AMD EPYC).", "r²SCAN+rVV10 forces on displaced atoms in VASP, 3 runs (24 atoms): 516 to 1,032 s each on 16 vCPUs (AMD EPYC, Intel Xeon).", "r²SCAN+rVV10 relaxation under constant forces in VASP (24 atoms): 709 s on 16 vCPUs (AMD EPYC).", "r²SCAN+rVV10 levels on a fine mesh in VASP (24 atoms): 452 s on 16 vCPUs (AMD EPYC).", "PBEsol relaxation under constant forces in VASP (24 atoms): 126 s on 16 vCPUs (AMD EPYC).", "PBEsol levels on a fine mesh in VASP, 2 runs (24 atoms): 292 to 306 s each on 16 vCPUs (AMD EPYC).", "LDA relaxation in VASP (24 atoms): 183 s on 16 vCPUs (AMD EPYC).", "LDA forces on displaced atoms in VASP, 2 runs (24 atoms): 152 to 437 s each on 16 vCPUs (AMD EPYC).", "LDA permittivity and Born charges by perturbation theory in VASP (24 atoms): 430 s on 16 vCPUs (AMD EPYC).", "LDA relaxation under constant forces in VASP (24 atoms): 78 s on 16 vCPUs (AMD EPYC).", "LDA levels on a fine mesh in VASP (24 atoms): 176 s on 16 vCPUs (AMD EPYC).", "HSE06 single point in VASP (24 atoms): 440 s on 32 vCPUs (Intel Xeon).", "dielectric-dependent hybrid single point in VASP (24 atoms): 575 s on 32 vCPUs (AMD EPYC)."]}